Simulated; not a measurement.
{"formula": "Bi3CoO6", "space_group": "Cmc2_1", "property": "orbital make-up of the electronic states", "method": {"name": "r²SCAN+U (U = 2.3 eV on Co), with Löwdin's projections of the states", "program": "our DFT code", "known_error": "In our tests on eleven compounds of Cr to Ni, VASP's U, which acts on other orbitals than our DFT code's, gave the d states 1 to 9 points more of the valence edge, in one made the lowest empty state another band's, and moved the d states' centre up by up to 0.4 eV and the anion's p down by up to 0.6 in the five where those were compared, while another choice of orbitals often changes a share by 10 to 60% of itself."}, "notes": ["Our DFT code projects the states on free atoms' orbitals, made orthogonal by Löwdin's method, and our own script averages over energy, so counts and shares are approximate.", "A shell's centre is the mean energy of the middle 80% of its filled states, over all its element's atoms, and its marks are the means around their 10% and 90% points. Its count includes its share of the bonds, so a formally empty shell has one too.", "What a shell has below the lowest energy that is counted, as in the 2s bands of N, O and F, is left out, so its count can be short.", "Energies are from the valence-band top, and states are counted down to −12 eV, or −17 for Bi 6s. A shell may have gaps between its marks, so its centre is a mean and needn't be a level. Weight in a distant band can pull a mark far out, and the centre too.", "The U lowers the filled states of the shell that it acts on and raises the empty ones, so these figures depend on its size.", "The shares of the highest filled and the lowest empty state are means over any states that are degenerate with them. Those within 0.3 eV can differ, since a flatter band nearby can outweigh that state.", "The rest of the states lies in shells that aren't named, such as most elements' outer s, or in no orbital, as between the atoms. Most metals' empty p shells aren't projected on, so their neighbours' counts and shares take in part of that weight.", "These states are calculated without spin–orbit coupling, which would split Bi 6p.", "The remaining notes are on the crystal's structure and ground state.", "In our tests on oxides, the gap in r²SCAN with a U missed measured ones by 0.5 eV on average, and was about as often too wide as too narrow.", "r²SCAN+U can choose the wrong magnetic order, or give one to a crystal that really has none."], "caution": "The crystal's structure or ground state is in some doubt; see the notes after the results.", "values": {"filled_shells": {"Bi 6s": {"electrons_per_atom": 1.8, "centre_eV": -8.34, "lower_mark_eV": -10.3, "upper_mark_eV": -0.9}, "Bi 6p": {"electrons_per_atom": 1.3, "centre_eV": -3.79, "lower_mark_eV": -5.4, "upper_mark_eV": -1.5}, "Co 3d": {"electrons_per_atom": 6.9, "centre_eV": -4.57, "lower_mark_eV": -6.5, "upper_mark_eV": -1.1}, "O 2p": {"electrons_per_atom": 5.0, "centre_eV": -2.73, "lower_mark_eV": -5.7, "upper_mark_eV": -0.7}}, "shares_within_0.3_eV_of_the_valence_band_top_percent": {"O 2p": 71, "Bi 6s": 13, "Co 3d": 10, "Bi 6p": 4, "the rest": 2}, "shares_within_0.3_eV_of_the_conduction_band_bottom_percent": {"Co 3d": 74, "O 2p": 19, "Bi 6p": 5, "Bi 6s": 1, "the rest": 1}, "shares_of_the_highest_filled_state_percent": {"O 2p": 71, "Co 3d": 12, "Bi 6s": 11, "Bi 6p": 5, "the rest": 2}, "shares_of_the_lowest_empty_state_percent": {"Co 3d": 79, "O 2p": 13, "Bi 6p": 6, "the rest": 1}}, "structure": {"cell": {"a": 9.57, "b": 11.808, "c": 5.444}, "sites": [["Bi", "4a", 0, 0.1018, 0], ["Bi", "8b", 0.1961, 0.3799, -0.0078], ["Co", "4a", 0, 0.3104, 0.5412], ["O", "4a", 0, 0.2722, 0.2207], ["O", "4a", 0, 0.4377, 0.7292], ["O", "8b", 0.1499, 0.0352, 0.2621], ["O", "8b", 0.1648, 0.248, 0.7051]], "relaxed_in": "r²SCAN+U (U = 2.3 eV on Co)", "starting_structure": "a calculated one from the Alexandria database"}, "ground_state": {"method": "r²SCAN+U", "program": "our DFT code", "energy_above_hull_meV_per_atom": 89, "magnetic_order": "antiferromagnetic"}, "notes_on_the_results": {"notes": ["The remaining notes are on the crystal's structure and ground state.", "The electrons with a U may settle in several states, and this is the lowest that a search found in this cell."]}, "run_times": {"this_property": ["Our DFT code, r²SCAN+U single point with density of states (40 atoms, 45 k-points, 300-point k-mesh for the density of states, spin-polarised): 5.9 min on 16 vCPUs (AMD EPYC)."]}}